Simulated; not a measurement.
{"material": "amorphous Si₅₄Al₂₈Ge₁₈ oxide", "nominal_atomic_percent": {"Al": 9.79, "Ge": 6.29, "O": 65.03, "Si": 18.88}, "how_its_cells_were_made": "The learned potential PET-MAD-S 1.6 cooled 6 melts of about 101 atoms (starting temperature 3900 to 4500 K) at 86 to 99 K/ps, with its pressure corrected to DFT's, to 45% of their starting temperature, and then to 300 K in a few ps. VASP, in r²SCAN+rVV10 without spin, then relaxed each glass's atoms and volume at 0 K. Springs kept the hot anions from pairing. So fast a quench leaves more disorder than a real glass has, and the composition may really crystallise or unmix.", "cell": "Number 4 of 6. One cell's values scatter about the glass's.", "atoms_in_the_cell": {"Al": 10, "Ge": 6, "O": 65, "Si": 19}, "structure": {"method": "A learned potential's quench, last relaxed in r²SCAN+rVV10 by our DFT code.", "cubic_cell_side_angstrom": 11.106, "positions_angstrom": {"Al": [[0.9, 0.08, 1.75], [9.88, 1.61, 5.76], [5.5, 0.91, 8.75], [8.45, 5.83, 8.87], [9.41, 6.7, 3.75], [9.25, 7.66, 6.89], [0.61, 7.41, 5.84], [2.67, 7.95, 1.66], [7.08, 8.46, 5.07], [6.87, 9.66, 7.76]], "Ge": [[7.33, 10.67, 2.67], [2.18, 5.53, 7.78], [10.33, 8.67, 9.73], [5.94, 5.65, 10.76], [6.48, 5.85, 6.32], [0.09, 4.36, 10.03]], "O": [[10.0, 8.41, 0.31], [2.82, 2.16, 10.48], [8.12, 1.1, 2.7], [10.91, 8.68, 6.91], [9.49, 7.42, 8.73], [5.57, 2.41, 7.86], [7.55, 6.07, 10.29], [4.28, 3.53, 5.34], [2.14, 7.24, 0.2], [0.88, 0.45, 0.07], [7.07, 2.86, 0.99], [5.39, 4.23, 9.87], [5.42, 5.22, 7.56], [9.65, 5.32, 2.78], [5.39, 1.37, 10.4], [1.53, 0.77, 8.63], [0.35, 2.69, 9.89], [5.73, 10.91, 2.16], [8.33, 0.86, 5.96], [10.38, 8.15, 2.88], [9.79, 2.95, 6.92], [2.08, 10.13, 6.83], [4.14, 8.79, 1.86], [5.92, 3.58, 3.25], [4.98, 7.07, 10.64], [1.81, 7.25, 3.06], [7.55, 3.97, 8.3], [4.43, 2.7, 1.33], [10.12, 6.84, 5.42], [7.14, 11.02, 8.94], [4.08, 0.01, 8.37], [2.66, 3.92, 7.36], [1.38, 1.21, 2.96], [2.98, 6.75, 8.71], [3.64, 0.15, 0.84], [10.36, 10.59, 2.01], [0.86, 5.44, 8.95], [5.62, 9.63, 10.99], [7.96, 7.5, 4.01], [5.98, 8.5, 8.64], [6.05, 10.75, 6.66], [8.91, 1.77, 9.06], [2.96, 1.48, 6.49], [0.91, 8.52, 9.37], [9.61, 2.91, 1.39], [1.75, 3.11, 4.89], [5.72, 5.11, 1.27], [1.54, 9.5, 2.13], [0.68, 3.73, 2.59], [7.03, 10.22, 4.41], [10.92, 0.19, 6.02], [10.43, 2.28, 4.29], [6.08, 1.68, 4.94], [8.09, 9.31, 1.91], [5.88, 7.33, 5.68], [10.88, 5.02, 0.48], [6.81, 4.34, 5.47], [8.43, 0.71, 0.18], [1.75, 6.3, 6.3], [9.62, 4.43, 9.14], [8.01, 8.89, 6.6], [9.55, 10.22, 9.36], [0.91, 8.96, 4.82], [3.48, 8.94, 9.79], [8.07, 6.25, 7.15]], "Si": [[0.79, 2.52, 3.69], [8.99, 3.14, 8.25], [8.53, 0.35, 9.71], [5.05, 8.53, 9.94], [2.9, 3.01, 6.0], [10.44, 4.25, 1.87], [2.73, 0.33, 7.61], [5.76, 3.54, 1.68], [8.34, 1.93, 1.3], [2.32, 7.79, 9.81], [5.89, 3.87, 8.38], [4.74, 10.1, 1.17], [1.42, 1.47, 10.08], [6.88, 0.44, 5.55], [9.69, 9.2, 1.68], [0.6, 9.99, 6.24], [4.1, 1.6, 0.19], [0.87, 8.53, 3.23], [5.77, 3.26, 4.8]]}}, "density": {"method": "The volume that VASP's r²SCAN+rVV10 gave after the learned potential's quench.", "known_error": "It was 4% from the measured density (root mean square) in 45 oxide glasses and dense films.", "g_per_cm3": 2.76}, "thermal_conductivity": {"method": "Calculated by the harmonic theory of Allen and Feldman, in r²SCAN+rVV10 without spin, by our plane-wave PAW DFT code. That relaxed the cell's atoms again at its volume, to 0.003 eV/Å, and found its force constants by perturbation theory, at 500 eV and Γ. They were interpolated to 4×4×4 wavevectors, with the long-ranged forces of the Born charges. A mode's diffusivity sums its couplings to the others by the heat flux, and we gave that sum's delta function a Gaussian's standard deviation of 1.4 meV, which is four spacings of the lower half of the modes. The modes have Bose–Einstein statistics, and the structure is frozen at every temperature. Anharmonicity, the long free paths of sound waves, any electrons' heat and a film's interfaces are left out.", "known_error": "It usually reads low, and it failed its check on films. For about 55 bulk oxide glasses at room temperature, it gave a median 0.8 of the measured value, and 0.65 to 1.1 for eight in ten. About a quarter of those were measured as diffusivities, which we multiplied by our own heat capacities. For 19 oxide and nitride films the median was 0.8 too, but that range was 0.5 to 1.6, and it predicted the changes between one laboratory's films no better than assuming none. In–Zn and In–Ga–Zn oxides read 0.45 to 0.75, and no oxide of Hf or Zr could be checked. Other temperatures are nearly unchecked, and the cold values can be much lower still, as Si₃N₄'s was at 100 K.", "at_300_k_w_per_m_k": 0.886, "along_x_y_and_z_at_300_k_w_per_m_k": [0.756, 0.906, 0.995], "by_temperature_w_per_m_k": {"100 K": 0.452, "150 K": 0.624, "200 K": 0.741, "250 K": 0.824, "300 K": 0.886, "400 K": 0.969, "500 K": 1.02, "600 K": 1.05}}, "dielectric_response": {"method": "Perturbation theory in r²SCAN+rVV10 by our DFT code, on a shifted 2×2×2 mesh, with the ions' part from the harmonic modes at Γ. One soft mode can dominate that part in a cell.", "known_error": "These weren't themselves checked against measurements. In 356 oxide cells both constants were a median 2% above those of a method in VASP, whose static constant erred by about 25% against measured oxides. That one was 1.6 to 1.8 times too high for five of nine films with much La or Zr, and only 0.4 to 0.6 of the four highest measured constants, those of Nb₂O₅, SrTa₂O₆, LaLuO₃ and a bismuth borate.", "electronic_dielectric_constant": 2.42, "static_dielectric_constant": 5.29, "mean_born_charges_e": {"Al": 2.69, "Ge": 3.25, "O": -1.66, "Si": 3.24}}, "run_times": ["r²SCAN+rVV10 relaxation, perturbation theory with a field and Allen–Feldman sums in our DFT code (100 atoms): 501 s on 16 vCPUs (AMD EPYC)."]}